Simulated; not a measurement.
{"material": "amorphous Nd₀.₇Dy₀.₃O₁.₅ on InAs", "family": "amorphous insulators on silicon, germanium and other cubic channels", "design": {"channel": "InAs", "host": "Nd", "guest": "Dy", "share": 0.3, "nitrogen": 0}, "what": "one cell of amorphous Nd₀.₇Dy₀.₃O₁.₅", "formula": "Dy12Nd28O60", "method": "Quenched from the melt with the learned potential PET-MAD, which also gave the vibrations, and relaxed with its cell in r²SCAN (our DFT code). The gap with vibrations is from one snapshot, so its difference from the gap at rest is noisy. A gap is at Γ. It passes over one filled level for every 20 anions, and up to as many empty ones that are spread over fewer than ten atoms. The optical permittivity is from r²SCAN in VASP.", "check_against_measurements": {"summary": "This method failed its check, against internal photoemission from one group on 12 channels and photoemission from seven groups on silicon. Between channels, a change in the insulator's conduction edge over the channel's valence edge was 0.68 eV off (root mean square), where 0.5 was allowed and predicting no change gives 0.70. A change of insulator was 0.69 eV off for electrons, against 0.64, and 0.87 for holes, against 0.92. Without silica, both were about twice as far off as predicting no change. Against internal photoemission, the conduction edges of insulators other than silica lay 0.5 eV too low on silicon, on average, and 0.5 eV too high on germanium. Barriers for holes were 0.7 eV too high on average, and Al₂O₃'s and HfO₂'s on silicon 0.9 to 2.3 eV too high. Nine of the alloy channels weren't compared, SiGe among them. The channel's gap, which the barrier for electrons subtracts, is unchecked, as are the density, the permittivity and the bonds.", "properties": {}}, "known_limit": "Where our DFT code holds a lanthanide's 4f shell in the core, it uses pslibrary's PAW files with an added f projector. That projector was set by agreement with VASP, so a repeat in VASP isn't wholly independent.", "caveats": ["The learned potential treated Dy as Y. DFT has Dy with its 4f shell in the core, so the edges leave out any 4f levels.", "The learned potential treated Nd as La. DFT has Nd with its 4f shell in the core, so the edges leave out any 4f levels.", "By our own rule, a cell is partly crystallised if its cations' strongest Bragg peak is over half a perfect crystal's. Glassy ones have 0.15 to 0.4 of it, and some lie between.", "The hybrid's gaps of these glasses can miss those of real films by about 2 eV either way. Silica's is 9.9 eV against a measured 8.9 (Afanas'ev and Stesmans, 2000)."], "quench_ps": 13.8, "partly_crystallised": false, "density_g_cm3": 6.915, "optical_permittivity_zz": 3.939, "gap_ev": {"r2scan": 3.342, "hse06": 4.288, "dielectric_dependent_pbe0": 5.054, "dielectric_dependent_pbe0_with_vibrations": 4.708}, "cations": {"Dy": {"anions_around": 6.083, "median_bond_angstrom": 2.272}, "Nd": {"anions_around": 6.25, "median_bond_angstrom": 2.4}}, "largest_force_left_ev_angstrom": 0.036, "structure_from_learned_potential": {"lattice_angstrom": [[12.032, 0.0, 0.0], [0.0, 12.032, 0.0], [0.0, 0.0, 12.032]], "sites_fractional": [["Dy", 0.009, 0.1428, 0.1788], ["O", 0.9639, 0.8221, 0.5558], ["O", 0.9572, 0.8689, 0.2889], ["Nd", 0.451, 0.2084, 0.8971], ["Dy", 0.0529, 0.4373, 0.2364], ["Nd", 0.6972, 0.7343, 0.968], ["Nd", 0.0494, 0.462, 0.6344], ["Nd", 0.0131, 0.3975, 0.9287], ["O", 0.2957, 0.6482, 0.9259], ["O", 0.656, 0.3219, 0.4087], ["O", 0.1404, 0.3319, 0.3418], ["Nd", 0.2707, 0.3205, 0.1111], ["O", 0.3875, 0.0082, 0.8335], ["Nd", 0.9461, 0.9388, 0.9102], ["O", 0.5999, 0.0753, 0.93], ["Nd", 0.7377, 0.2016, 0.9828], ["Nd", 0.6977, 0.4439, 0.786], ["O", 0.9094, 0.3463, 0.5552], ["Dy", 0.0448, 0.6965, 0.441], ["Nd", 0.8795, 0.7079, 0.6954], ["O", 0.8424, 0.3381, 0.8936], ["O", 0.2142, 0.493, 0.161], ["Nd", 0.3001, 0.6597, 0.1204], ["O", 0.0556, 0.3029, 0.1], ["Nd", 0.5589, 0.2578, 0.5815], ["Dy", 0.1194, 0.6387, 0.8642], ["O", 0.1823, 0.3216, 0.5774], ["O", 0.8558, 0.8412, 0.0552], ["Nd", 0.876, 0.9499, 0.4465], ["Dy", 0.1962, 0.2147, 0.7361], ["Dy", 0.6655, 0.9749, 0.7905], ["O", 0.3937, 0.2174, 0.7102], ["Nd", 0.6036, 0.7125, 0.2692], ["O", 0.4004, 0.6406, 0.6959], ["Dy", 0.1324, 0.9156, 0.2681], ["Dy", 0.393, 0.0384, 0.6511], ["O", 0.7091, 0.2756, 0.6922], ["Nd", 0.882, 0.2034, 0.7106], ["O", 0.6252, 0.863, 0.1161], ["O", 0.7153, 0.6195, 0.1253], ["Nd", 0.4984, 0.4443, 0.3497], ["O", 0.5853, 0.0419, 0.6399], ["O", 0.6614, 0.0653, 0.298], ["O", 0.3394, 0.8578, 0.0135], ["O", 0.2246, 0.0937, 0.5956], ["Nd", 0.9607, 0.7038, 0.1501], ["Nd", 0.5878, 0.4614, 0.0735], ["O", 0.0766, 0.003, 0.0853], ["O", 0.9664, 0.5863, 0.308], ["O", 0.2519, 0.2212, 0.9204], ["O", 0.4094, 0.3462, 0.4856], ["O", 0.9001, 0.3423, 0.3058], ["Nd", 0.3824, 0.7963, 0.8109], ["O", 0.1061, 0.0489, 0.8087], ["O", 0.139, 0.0971, 0.3068], ["Nd", 0.4956, 0.1425, 0.2384], ["Dy", 0.757, 0.2244, 0.2868], ["O", 0.5614, 0.8443, 0.8763], ["O", 0.0382, 0.3019, 0.7654], ["O", 0.4552, 0.8315, 0.3404], ["O", 0.9593, 0.0759, 0.5757], ["O", 0.1771, 0.6084, 0.5254], ["O", 0.2044, 0.4893, 0.7773], ["O", 0.6357, 0.272, 0.1562], ["O", 0.5829, 0.5712, 0.9144], ["O", 0.9695, 0.5551, 0.7873], ["Nd", 0.2309, 0.026, 0.9645], ["O", 0.4215, 0.5814, 0.463], ["Dy", 0.7739, 0.9446, 0.1924], ["Dy", 0.4955, 0.9457, 0.0161], ["O", 0.8992, 0.1095, 0.3383], ["Nd", 0.4001, 0.5027, 0.8427], ["O", 0.7261, 0.8523, 0.3521], ["Nd", 0.2781, 0.2118, 0.4316], ["O", 0.7944, 0.8408, 0.8182], ["O", 0.5254, 0.4464, 0.6769], ["O", 0.6471, 0.5775, 0.4159], ["Nd", 0.112, 0.9387, 0.6404], ["O", 0.8193, 0.0722, 0.8431], ["O", 0.7188, 0.6082, 0.681], ["Nd", 0.315, 0.4783, 0.5874], ["O", 0.2994, 0.8752, 0.6507], ["O", 0.9313, 0.5905, 0.5407], ["O", 0.476, 0.5771, 0.1938], ["O", 0.1457, 0.7519, 0.1878], ["Nd", 0.0121, 0.227, 0.4458], ["O", 0.0342, 0.584, 0.0162], ["O", 0.0534, 0.8004, 0.8059], ["Dy", 0.5632, 0.6235, 0.5895], ["O", 0.6031, 0.3314, 0.9178], ["O", 0.402, 0.1009, 0.0745], ["Nd", 0.3365, 0.7594, 0.4895], ["O", 0.5255, 0.8006, 0.5698], ["O", 0.1663, 0.8445, 0.4317], ["O", 0.3893, 0.2909, 0.2628], ["Nd", 0.8166, 0.4801, 0.4306], ["O", 0.4425, 0.0966, 0.4493], ["O", 0.8358, 0.108, 0.1227], ["Nd", 0.5724, 0.9415, 0.4504], ["O", 0.4059, 0.4007, 0.0081]]}, "structure_after_r2scan": {"lattice_angstrom": [[12.064, -0.025, 0.09], [-0.025, 11.784, 0.053], [0.09, 0.053, 11.738]], "sites_fractional": [["Dy", 0.0051, 0.1358, 0.1688], ["O", 0.9691, 0.8219, 0.5612], ["O", 0.9758, 0.8605, 0.3033], ["Nd", 0.4468, 0.2051, 0.9023], ["Dy", 0.0516, 0.441, 0.2255], ["Nd", 0.6959, 0.7335, 0.9714], ["Nd", 0.0527, 0.4613, 0.6285], ["Nd", 0.0054, 0.4001, 0.9251], ["O", 0.3016, 0.6456, 0.9239], ["O", 0.6523, 0.3201, 0.4075], ["O", 0.1408, 0.3337, 0.3326], ["Nd", 0.265, 0.3133, 0.114], ["O", 0.3911, 0.0052, 0.8383], ["Nd", 0.9425, 0.9408, 0.9086], ["O", 0.5963, 0.0735, 0.9328], ["Nd", 0.7314, 0.2036, 0.9761], ["Nd", 0.6936, 0.4444, 0.7827], ["O", 0.9153, 0.3478, 0.5491], ["Dy", 0.0499, 0.7, 0.436], ["Nd", 0.8876, 0.7053, 0.6999], ["O", 0.8346, 0.3459, 0.8918], ["O", 0.212, 0.491, 0.1481], ["Nd", 0.3047, 0.6551, 0.122], ["O", 0.0542, 0.3005, 0.0924], ["Nd", 0.5583, 0.2566, 0.5838], ["Dy", 0.1266, 0.6382, 0.8624], ["O", 0.1833, 0.3237, 0.5725], ["O", 0.8543, 0.837, 0.0595], ["Nd", 0.8796, 0.9452, 0.4476], ["Dy", 0.196, 0.2164, 0.7381], ["Dy", 0.6637, 0.974, 0.7883], ["O", 0.3947, 0.2171, 0.7137], ["Nd", 0.6015, 0.708, 0.2727], ["O", 0.3968, 0.64, 0.6911], ["Dy", 0.1482, 0.9163, 0.2761], ["Dy", 0.3925, 0.0342, 0.6516], ["O", 0.7149, 0.2838, 0.6798], ["Nd", 0.8829, 0.2079, 0.7041], ["O", 0.6228, 0.8562, 0.1203], ["O", 0.7039, 0.611, 0.1282], ["Nd", 0.5021, 0.4446, 0.3552], ["O", 0.587, 0.0516, 0.6333], ["O", 0.6551, 0.0661, 0.2927], ["O", 0.3339, 0.8529, 0.0186], ["O", 0.2293, 0.0944, 0.594], ["Nd", 0.9742, 0.7134, 0.1515], ["Nd", 0.5802, 0.4605, 0.0715], ["O", 0.0711, 0.9896, 0.0791], ["O", 0.9601, 0.5884, 0.3032], ["O", 0.2493, 0.2141, 0.9263], ["O", 0.4106, 0.345, 0.4894], ["O", 0.8996, 0.3426, 0.3017], ["Nd", 0.3903, 0.7927, 0.8128], ["O", 0.105, 0.0472, 0.8112], ["O", 0.1375, 0.1018, 0.3002], ["Nd", 0.4935, 0.1519, 0.239], ["Dy", 0.7545, 0.2263, 0.2834], ["O", 0.5624, 0.842, 0.8812], ["O", 0.0366, 0.3017, 0.7638], ["O", 0.4561, 0.8291, 0.3489], ["O", 0.9611, 0.0792, 0.5722], ["O", 0.1795, 0.6058, 0.525], ["O", 0.2107, 0.4808, 0.7742], ["O", 0.6355, 0.2773, 0.1516], ["O", 0.5796, 0.574, 0.9116], ["O", 0.9792, 0.5548, 0.7859], ["Nd", 0.2288, 0.0195, 0.9631], ["O", 0.4275, 0.587, 0.4622], ["Dy", 0.7667, 0.9459, 0.1928], ["Dy", 0.4904, 0.9424, 0.0234], ["O", 0.8948, 0.103, 0.33], ["Nd", 0.404, 0.4989, 0.8434], ["O", 0.7264, 0.8557, 0.3607], ["Nd", 0.2779, 0.2194, 0.4313], ["O", 0.7947, 0.839, 0.818], ["O", 0.5252, 0.4506, 0.6762], ["O", 0.652, 0.579, 0.4186], ["Nd", 0.1126, 0.9386, 0.6405], ["O", 0.8156, 0.075, 0.8385], ["O", 0.7211, 0.6148, 0.6848], ["Nd", 0.3182, 0.4801, 0.5882], ["O", 0.2916, 0.8716, 0.665], ["O", 0.9355, 0.5922, 0.5387], ["O", 0.4718, 0.5772, 0.1966], ["O", 0.1556, 0.7425, 0.2081], ["Nd", 0.0086, 0.2267, 0.4329], ["O", 0.0356, 0.5846, 0.017], ["O", 0.049, 0.8006, 0.8093], ["Dy", 0.5659, 0.6308, 0.5928], ["O", 0.5958, 0.3305, 0.9112], ["O", 0.3942, 0.0977, 0.0831], ["Nd", 0.338, 0.7589, 0.502], ["O", 0.5165, 0.8168, 0.5904], ["O", 0.1748, 0.8516, 0.4446], ["O", 0.387, 0.3008, 0.2643], ["Nd", 0.8228, 0.484, 0.4284], ["O", 0.4415, 0.0987, 0.4382], ["O", 0.8318, 0.1085, 0.1133], ["Nd", 0.5698, 0.9471, 0.4473], ["O", 0.4032, 0.3904, 0.0074]]}, "run_times": ["r²SCAN and HSE06 on the channel's crystal in our DFT code (8 atoms): 52 s on 16 vCPUs (AMD EPYC).", "melt, quench and vibrations of the glass with PET-MAD, 6 runs (100 atoms): 1,893 to 3,154 s each on 4 vCPUs (AMD EPYC).", "r²SCAN relaxation of the glass in our DFT code, 6 runs (100 atoms): 210 to 644 s each on 16 vCPUs (Intel Xeon).", "levels of the glass in our DFT code, once with HSE06 and twice with dielectric-dependent PBE0, 6 runs (100 atoms): 318 to 732 s each on 16 vCPUs (Intel Xeon).", "melt and quench of the insulator on the channel with PET-MAD, 10 runs (240 atoms): 828 to 2,774 s each on 16 vCPUs (AMD EPYC, Intel Xeon).", "r²SCAN relaxation of the stack in our DFT code, 10 runs (240 atoms): 406 to 1,346 s each on 16 vCPUs (AMD EPYC, Intel Xeon)."]}